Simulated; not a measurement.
{"material": "amorphous SiO₂/largely crystalline HfO₂ with an oxide layer of 50% B and 50% V", "family": "dipole layers between amorphous silica and largely crystalline hafnia", "design": {"dopant": "B", "codopant": "V", "share": 50}, "added_cations_1e14_per_cm2": {"B": 3.63, "V": 3.63}, "method": "Learned potentials made this structure. NEP89 quenched the two films, and PET-MAD relaxed them, and then, with every mass set to 25 u, melted the middle of the stack at 5000 K, held it at 3200 K for 4.5 ps, cooled it to 1400 K in 9 ps and then to 100 K, and relaxed it. r²SCAN at 500 eV (PAW, Γ point, dipole correction) then relaxed it for up to 12 steps, towards 0.12 eV/Å. Atoms tagged 0 stayed where the potentials put them, and those tagged 2 moved as one body. The undoped stacks' and crystalline oxides' values were calculated beforehand in the DFT code, with the same PAW files. A threshold shift is the vacuum step of a blank, which is the same stack with a layer of HfO₂, less this stack's.", "check_against_measurements": "This method missed its check: for six elements, differences between mean shifts were 0.32 V off, where 0.25 was allowed and predicting no change gives 0.44. That supports a large change's direction, and not its size. The other quantities are unchecked. No measured shift was compared for B. No measured shift was compared for V.", "limits": "There is no silicon channel, gate metal or fixed charge, and the layer was put at the interface by hand. The potentials have no explicit long-range electrostatics. PET-MAD's energies favour large dipoles more than r²SCAN's do, so it probably exaggerates differences between layers. The slab's free faces can set its gap. The melt's height is fixed by an assumed volume for each oxide, which the added thickness mostly repeats.", "note": "This is one small glass. Its step scatters from glass to glass by 0.6 to 1.2 V, depending on the layer, so only the mean of many is a prediction. A state's shares are as the DFT code divides it among the atoms, and another division would give other shares.", "zero_of_the_shifts": "The blank only adds HfO₂ to HfO₂, which should shift nothing, yet its vacuum step lies 0.26 ± 0.05 V from that of the stack with no layer, for an unknown cause. So the zero of these shifts is unsure by about that much, and those from the blank were mostly more negative than the measured ones. This layer's mean shift is negative from the blank and positive from the stack with no layer, so the calculation doesn't show which way it moves a threshold.", "threshold_shift_of_all_cells_V": {"mean": -0.164, "standard_error": 0.074, "cells": 119, "mean_from_the_stack_with_no_layer": 0.111}, "r2SCAN": {"vacuum_step_hafnia_less_silica_eV": -1.284, "slab_gap_eV": 1.359, "highest_filled_state_shares": {"Si": 0.07, "O": 0.93, "Hf": 0.0, "B": 0.0, "V": 0.0}, "lowest_empty_state_shares": {"Si": 0.01, "O": 0.26, "Hf": 0.02, "B": 0.0, "V": 0.7}, "threshold_shift_V": -0.19, "largest_force_left_eV_per_angstrom": 0.047, "dopants": {"B": {"effective_coordination_number": 2.98, "oxygen_bond_angstrom": 1.367, "share_of_its_oxygens_on_Si": 0.55, "share_of_its_oxygens_on_Hf": 0.27}, "V": {"effective_coordination_number": 4.02, "oxygen_bond_angstrom": 1.726, "share_of_its_oxygens_on_Si": 0.29, "share_of_its_oxygens_on_Hf": 0.59}}, "Si_O_Si_bridges": 41, "oxygens_on_one_Si": 13, "O_O_bonds": 0}, "structure_from_the_learned_potentials": {"cell_angstrom": [10.5, 10.5, 29.0], "elements": "Si Si O O O O O Si O O Si O O O Si O O O Si O O Si Si O O O O Si O O O O Si O Si O Si O Si O O O O O Si O Si Si Si O O Si Si O O O O O O Si O O O O O Si O Si Si O Si O O O O Hf O Hf Hf Hf O O O O O O Hf Hf Hf O O O Hf Hf Hf O O O O O Hf O O O O Hf Hf O O Hf O Hf O O O Hf Hf O O O Hf Hf O O Hf O Hf Hf O Hf O Hf O O O O O O O O O O O O O O O B O O O O O O O O O O O V V O V V B B B O", "tags": "000111010100000011001001000110110001111011011111100000000101101100010110222122122112112112122112112122221111222212121212121111222122111111112222111111111111111111111111", "positions_angstrom": [[7.484, 8.54, 6.073], [7.099, 0.85, 6.062], [1.597, 6.34, 5.731], [5.528, 9.746, 12.244], [0.555, 3.933, 14.936], [7.974, 9.488, 11.273], [4.735, 9.194, 8.74], [1.59, 8.794, 11.379], [6.748, 2.186, 5.195], [9.965, 0.602, 11.604], [2.865, 2.581, 6.198], [6.34, 3.605, 7.306], [8.898, 7.745, 6.12], [1.711, 3.65, 5.761], [1.023, 4.974, 6.372], [5.766, 0.5, 6.962], [1.726, 4.81, 12.678], [7.84, 2.358, 14.129], [5.43, 6.338, 5.837], [4.28, 2.982, 5.558], [6.826, 1.394, 11.893], [6.027, 9.98, 8.212], [9.657, 0.68, 7.892], [8.985, 3.184, 10.879], [5.428, 6.012, 7.452], [2.886, 7.628, 7.688], [1.308, 4.886, 7.974], [1.577, 3.617, 13.763], [1.037, 6.098, 10.453], [9.919, 5.189, 6.181], [6.436, 0.178, 9.638], [10.129, 6.362, 12.786], [6.574, 5.019, 8.089], [10.076, 2.051, 8.686], [5.82, 3.424, 5.765], [1.328, 3.208, 9.977], [6.639, 10.429, 11.25], [3.982, 8.66, 14.143], [1.08, 6.145, 12.093], [6.456, 7.503, 5.407], [0.923, 2.392, 12.807], [9.749, 4.638, 9.169], [7.07, 8.876, 7.621], [1.899, 7.526, 12.348], [6.726, 2.584, 12.971], [6.814, 4.577, 9.629], [7.806, 4.384, 10.892], [4.8, 9.981, 13.703], [9.44, 9.862, 10.695], [3.097, 2.569, 7.798], [2.08, 8.963, 5.602], [1.762, 10.338, 6.432], [2.645, 7.499, 6.083], [8.332, 1.097, 7.082], [2.472, 10.2, 7.876], [7.482, 9.965, 5.262], [10.321, 6.966, 8.131], [2.555, 8.789, 10.096], [4.007, 6.961, 5.394], [0.371, 5.771, 9.064], [3.878, 0.836, 13.628], [2.395, 1.121, 5.677], [9.403, 10.123, 9.088], [3.72, 4.492, 9.593], [0.201, 0.15, 6.762], [9.241, 6.435, 7.01], [7.943, 5.784, 7.702], [10.187, 3.185, 9.775], [3.154, 8.936, 8.61], [0.024, 8.675, 10.922], [2.625, 3.608, 9.019], [5.884, 4.93, 5.109], [5.641, 4.254, 21.874], [5.643, 7.754, 21.868], [8.169, 0.76, 22.068], [9.282, 7.677, 19.918], [8.166, 7.759, 22.065], [4.384, 0.754, 23.452], [2.857, 1.755, 18.292], [9.634, 4.256, 23.464], [2.914, 7.751, 22.059], [4.087, 8.333, 19.63], [4.739, 6.133, 15.668], [0.394, 0.767, 21.87], [7.86, 6.716, 13.31], [9.592, 5.563, 19.944], [4.386, 4.252, 23.457], [8.01, 4.243, 19.628], [6.068, 0.821, 19.741], [5.674, 2.506, 23.831], [0.878, 0.879, 17.869], [0.39, 4.254, 21.881], [9.635, 7.757, 23.452], [9.471, 4.152, 16.26], [0.646, 4.307, 19.59], [3.235, 2.5, 23.886], [1.613, 9.691, 20.223], [7.881, 7.698, 18.412], [0.426, 9.509, 23.815], [9.404, 9.719, 19.855], [1.803, 9.505, 22.347], [0.392, 7.753, 21.87], [2.918, 0.757, 22.061], [3.236, 9.502, 23.873], [6.986, 2.528, 20.208], [0.104, 0.745, 19.811], [3.985, 5.409, 17.325], [6.362, 0.774, 17.696], [8.485, 6.012, 23.885], [9.638, 0.758, 23.455], [5.645, 0.764, 21.872], [1.799, 2.504, 22.36], [2.682, 6.82, 17.865], [5.674, 9.505, 23.819], [1.699, 2.44, 19.973], [7.051, 6.007, 22.357], [0.059, 0.07, 16.127], [8.166, 4.257, 22.077], [8.094, 4.228, 17.728], [3.236, 6.007, 23.883], [2.24, 7.806, 19.675], [7.053, 9.509, 22.356], [4.212, 1.221, 19.528], [9.305, 2.051, 15.969], [5.886, 7.644, 19.456], [0.461, 4.785, 17.612], [4.383, 7.752, 23.447], [1.798, 6.001, 22.359], [8.487, 9.508, 23.883], [1.014, 6.98, 16.726], [0.425, 6.009, 23.831], [7.05, 2.508, 22.362], [1.862, 5.888, 20.273], [3.322, 3.541, 17.673], [6.721, 9.464, 20.222], [5.624, 8.754, 17.462], [5.296, 5.906, 18.579], [7.189, 7.171, 15.501], [9.66, 2.819, 19.684], [8.47, 5.837, 11.199], [8.487, 2.507, 23.891], [5.674, 6.006, 23.824], [0.426, 2.504, 23.834], [2.915, 4.253, 22.074], [9.5, 6.754, 16.445], [3.028, 3.022, 14.185], [6.95, 3.97, 12.197], [8.812, 1.655, 14.73], [9.436, 0.531, 14.204], [1.29, 0.588, 14.641], [2.149, 6.429, 15.169], [5.803, 10.257, 15.005], [8.257, 5.061, 14.972], [8.794, 9.426, 16.399], [3.785, 0.378, 16.972], [0.954, 8.856, 16.246], [5.306, 2.718, 13.724], [1.736, 10.154, 12.263], [4.099, 6.072, 13.151], [8.232, 7.861, 16.688], [5.37, 10.256, 16.746], [7.199, 6.151, 20.297], [0.578, 0.752, 13.06], [3.732, 6.884, 14.442], [8.817, 6.305, 12.427], [4.061, 2.178, 13.832], [7.768, 6.248, 14.581], [0.356, 7.656, 18.718]]}, "structure_after_r2SCAN": {"cell_angstrom": [10.5, 10.5, 29.0], "elements": "Si Si O O O O O Si O O Si O O O Si O O O Si O O Si Si O O O O Si O O O O Si O Si O Si O Si O O O O O Si O Si Si Si O O Si Si O O O O O O Si O O O O O Si O Si Si O Si O O O O Hf O Hf Hf Hf O O O O O O Hf Hf Hf O O O Hf Hf Hf O O O O O Hf O O O O Hf Hf O O Hf O Hf O O O Hf Hf O O O Hf Hf O O Hf O Hf Hf O Hf O Hf O O O O O O O O O O O O O O O B O O O O O O O O O O O V V O V V B B B O", "tags": "000111010100000011001001000110110001111011011111100000000101101100010110222122122112112112122112112122221111222212121212121111222122111111112222111111111111111111111111", "positions_angstrom": [[7.484, 8.54, 6.073], [7.099, 0.85, 6.062], [1.597, 6.34, 5.731], [5.65, 9.762, 12.112], [0.901, 4.024, 14.758], [8.123, 9.633, 11.296], [4.735, 9.194, 8.74], [1.674, 8.821, 11.394], [6.748, 2.186, 5.195], [10.213, 0.717, 11.478], [2.865, 2.581, 6.198], [6.34, 3.605, 7.306], [8.898, 7.745, 6.12], [1.711, 3.65, 5.761], [1.023, 4.974, 6.372], [5.766, 0.5, 6.962], [2.063, 4.889, 12.533], [8.204, 2.444, 13.997], [5.43, 6.338, 5.837], [4.28, 2.982, 5.558], [6.913, 1.47, 11.868], [6.027, 9.98, 8.212], [9.657, 0.68, 7.892], [9.036, 3.209, 10.89], [5.428, 6.012, 7.452], [2.886, 7.628, 7.688], [1.308, 4.886, 7.974], [1.91, 3.683, 13.588], [1.145, 6.143, 10.379], [9.919, 5.189, 6.181], [6.51, 0.205, 9.594], [10.29, 6.216, 12.691], [6.574, 5.019, 8.089], [10.076, 2.051, 8.686], [5.82, 3.424, 5.765], [1.36, 3.211, 9.952], [6.763, 10.513, 11.195], [4.267, 8.746, 14.114], [1.254, 6.15, 12.008], [6.456, 7.503, 5.407], [1.231, 2.504, 12.605], [9.779, 4.635, 9.173], [7.07, 8.876, 7.621], [1.993, 7.553, 12.345], [6.966, 2.642, 12.978], [6.838, 4.576, 9.626], [7.87, 4.427, 10.861], [5.06, 10.056, 13.605], [9.58, 9.946, 10.692], [3.097, 2.569, 7.798], [2.08, 8.963, 5.602], [1.762, 10.338, 6.432], [2.645, 7.499, 6.083], [8.332, 1.097, 7.082], [2.472, 10.2, 7.876], [7.482, 9.965, 5.262], [10.321, 6.966, 8.131], [2.582, 8.776, 10.086], [4.007, 6.961, 5.394], [0.388, 5.778, 9.051], [4.149, 0.911, 13.527], [2.395, 1.121, 5.677], [9.481, 10.102, 9.076], [3.749, 4.517, 9.548], [0.201, 0.15, 6.762], [9.241, 6.435, 7.01], [7.943, 5.784, 7.702], [10.224, 3.179, 9.774], [3.154, 8.936, 8.61], [0.097, 8.72, 10.995], [2.646, 3.63, 8.998], [5.884, 4.93, 5.109], [6.221, 4.453, 21.635], [6.224, 7.954, 21.628], [8.749, 0.96, 21.829], [9.876, 7.884, 19.722], [8.746, 7.958, 21.826], [4.965, 0.953, 23.212], [3.401, 1.958, 18.089], [10.214, 4.456, 23.224], [3.495, 7.95, 21.819], [4.655, 8.561, 19.395], [5.238, 6.172, 15.323], [0.974, 0.966, 21.631], [8.068, 6.797, 13.215], [10.156, 5.766, 19.732], [4.966, 4.451, 23.218], [8.559, 4.442, 19.455], [6.633, 1.023, 19.494], [6.255, 2.705, 23.592], [1.416, 1.062, 17.658], [0.97, 4.453, 21.641], [10.215, 7.956, 23.213], [9.876, 4.314, 16.085], [1.209, 4.518, 19.356], [3.815, 2.699, 23.647], [2.179, 9.886, 19.983], [8.465, 7.87, 18.233], [1.006, 9.708, 23.575], [9.974, 9.925, 19.625], [2.383, 9.704, 22.108], [0.972, 7.952, 21.631], [3.499, 0.956, 21.822], [3.816, 9.701, 23.633], [7.571, 2.702, 19.98], [0.651, 0.967, 19.593], [4.5, 5.602, 17.056], [6.902, 0.974, 17.44], [9.065, 6.211, 23.646], [10.218, 0.957, 23.216], [6.225, 0.963, 21.633], [2.379, 2.703, 22.121], [3.226, 7.04, 17.612], [6.254, 9.704, 23.58], [2.27, 2.638, 19.759], [7.631, 6.206, 22.118], [0.523, 0.218, 15.99], [8.746, 4.457, 21.838], [8.554, 4.399, 17.567], [3.816, 6.206, 23.644], [2.824, 8.008, 19.432], [7.633, 9.708, 22.116], [4.799, 1.512, 19.305], [9.691, 2.192, 15.838], [6.44, 7.835, 19.237], [0.929, 5.002, 17.386], [4.963, 7.951, 23.208], [2.378, 6.201, 22.12], [9.067, 9.707, 23.644], [1.502, 7.129, 16.535], [1.005, 6.208, 23.592], [7.631, 2.707, 22.123], [2.436, 6.084, 20.031], [3.807, 3.746, 17.454], [7.29, 9.665, 19.978], [6.202, 8.935, 17.281], [5.814, 6.156, 18.278], [7.593, 7.333, 15.425], [10.237, 3.023, 19.468], [8.56, 5.881, 11.106], [9.067, 2.706, 23.652], [6.254, 6.205, 23.584], [1.007, 2.703, 23.595], [3.495, 4.452, 21.835], [9.982, 6.924, 16.164], [3.347, 3.115, 14.044], [7.059, 4.047, 12.206], [9.177, 1.769, 14.626], [9.793, 0.636, 14.086], [1.65, 0.85, 14.499], [2.617, 6.432, 15.018], [6.193, 10.355, 14.779], [8.559, 5.175, 14.878], [9.235, 9.602, 16.229], [4.315, 0.514, 16.817], [1.412, 9.004, 15.999], [5.639, 2.712, 13.896], [1.934, 10.18, 12.236], [4.424, 6.282, 12.816], [8.73, 8.024, 16.512], [5.897, 10.419, 16.544], [7.721, 6.316, 20.066], [0.845, 0.888, 12.944], [4.134, 6.949, 14.206], [8.977, 6.303, 12.328], [4.367, 2.231, 13.806], [8.063, 6.363, 14.501], [0.916, 7.851, 18.495]]}, "run_times": ["melt and quench of 2 cells with the learned potential PET-MAD, 64 runs (168 atoms): 3,073 to 8,856 s each on 4 vCPUs (AMD EPYC, Intel Xeon).", "r²SCAN relaxation, 128 runs (168 atoms): 133 to 904 s each on 16 vCPUs (AMD EPYC, Intel Xeon).", "HSE06 single point, 4 runs (168 atoms): 426 to 1,150 s each on 16 vCPUs (AMD EPYC, Intel Xeon)."]}